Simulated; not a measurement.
{"formula": "Sc2RhAl3", "space_group": "R-3m", "property": "optical response and colour of a metal", "method": {"name": "r²SCAN", "program": "dft", "known_error": "In our tests on 21 metals, its reflectance near 633 nm missed the measured one by 4 percentage points in the median, but by 19 to 28 in copper, TiN and AuAl₂, and in an earlier test by 38 in VN."}, "notes": ["The spectrum is that of independent particles, without local fields or spin–orbit coupling. The free electrons' damping isn't calculated, but taken as 0.1 eV. The transitions between bands are smeared by 0.1 eV, and their lifetimes, which would smooth peaks and dips, are left out.", "A reflectance is a flat surface's at normal incidence, and the colour is that of its mirror reflection in daylight. They and ε are means over polarisations. The film is free-standing and has that mean ε, and the sunlight is AM1.5G. The sphere is far smaller than the wavelength, and a value for a range is a mean over photon energy.", "The lowest plasmon is taken as the first energy at which ε₁ rises through zero with an ε₂ under 2, or under 5 if that zero is sharp. The strongest peak of energy loss can lie far higher. Over 8 eV ε₁ often grazes zero, so the plasmon can be many eV wide, and another zero could have counted. Its energy hasn't been tested against measurement."], "caution": "The crystal's structure or ground state is in some doubt; see the notes after the results.", "values": {"unscreened_plasma_energy_of_free_electrons_eV": 4.29, "polarisation_of_plasmon_and_onset": "none, as they are those of the mean ε", "lowest_plasmon_eV": 16.05, "interband_onset_eV": null, "reflectance_percent": {"450 nm": 44, "550 nm": 56, "633 nm": 60, "650 nm": 61}, "permittivity_at_633_nm": {"ε1": -6.6, "ε2": 15}, "interband_ε2": {"0.5 eV": 66, "0.75 eV": 47, "1 eV": 34, "1.25 eV": 30, "1.5 eV": 24, "2 eV": 15, "3 eV": 9.6, "5 eV": 8.3}, "plasmonic_quality_−ε1/ε2_at_633_nm": 0.43, "colour_CIELAB": {"L*": 79, "a*": 2, "b*": 12, "C*": 13}, "sunlight_absorbed_by_an_opaque_piece_percent": 39, "daylight_through_a_10_nm_film_percent": 34, "width_of_hyperbolic_range_eV": 0.0, "absorption_of_a_small_sphere_in_water_um2_per_um3": {"400 to 700 nm": 22, "700 to 1350 nm": 5.2}, "mean_interband_ε2_from_800_to_2500_nm": 38}, "structure": {"cell": {"a": 5.3, "c": 12.653}, "sites": [["Sc", "6c", 0, 0, 0.3738], ["Rh", "3a", 0, 0, 0], ["Al", "9d", 0.5, 0, 0.5]], "relaxed_in": "r²SCAN", "starting_structure": "a calculated one, made by putting other elements into a structure from the Materials Project or the Crystallography Open Database and relaxing it with the learned potential PET-OMat"}, "ground_state": {"method": "r²SCAN", "program": "dft", "energy_above_hull_meV_per_atom": 29, "magnetic_order": "none"}, "notes_on_the_results": {"notes": ["The mean ε₁ first rises through zero at 3.13 eV, but with an ε₂ of 9.2 that is too damped to count as a plasmon. The lowest zero that is sharp, or has little loss, is the plasmon at 16.05 eV.", "Up to 8 eV, the mean ε₂ of the transitions between bands has a local peak of 11 at 4.5 eV. It is already over 1 at 0.3 eV, the lowest energy that is looked at, so no onset is given. A clear window, in which it stays under 1 just above the plasmon, is looked for only where the plasmon lies under 5 eV.", "At 633 nm, depending on the polarisation, it reflects 61% across c and 58% along c, a contrast of 3 points.", "The absorption of a small sphere of it in water has no strong, clear peak between 0.5 and 5 eV, but rises to 57 μm² per μm³ by 5 eV. The sphere's plasmon needs ε₁ near −3.5 and a small ε₂.", "From 2.58 eV to 3.70 eV, ε₁ is negative for one polarisation and positive for another, and that is the widest of several such stretches. But to count as hyperbolic it has to be larger in size than ε₂ in both, and no such range is 0.05 eV wide. Within that stretch it comes nearest at 3.24 eV, where ε is 2.1 + 9.2i across c and −3.0 + 9.0i along c.", "The remaining notes are on the crystal's structure and ground state.", "The crystal lies 29 meV per atom above another structure of this formula, one from OQMD in space group P6_3/mmc."]}, "run_times": {"this_property": ["r²SCAN single point with independent-particle optics (6 atoms, 676 k-points, 338-point k-mesh for the optics, 71 bands, k·p interpolation between the k-points): 49 s on 4 vCPUs (Intel Xeon)."]}}